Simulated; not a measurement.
{"formula": "CaFe2(P2O7)2", "space_group": "P-1", "property": "electric field gradients and quadrupole couplings", "method": {"name": "r²SCAN+U (U = 2.5 eV on Fe)", "program": "dft", "known_error": "In our tests on 74 crystals, none a known magnet or with a U, 83 quadrupole couplings lay typically 10% from the measured ones, but small ones can be far off, and in four salts with nearly degenerate d orbitals Fe's Mössbauer splittings were mostly 1.6 to 3 times too large."}, "notes": ["The gradients are for atoms at rest. Vzz is the tensor's principal value of largest size. A coupling is the size of eQVzz/h, for the isotope's tabulated quadrupole moment Q (Stone, IAEA, INDC(NDS)-0833, 2021). A site's number counts its element's sites in the structure's order.", "The gradients are those of the magnetic state, whose order, uneven filling of the orbitals or slight distortion can give a site a gradient or an asymmetry that the structure's symmetry forbids. Where it makes a site's atoms differ, the largest is given. An NQR line leaves out the hyperfine field of that order, which would split it.", "The remaining notes are on the crystal's structure and ground state.", "In our tests on oxides, the gap in r²SCAN with a U missed measured ones by 0.5 eV on average, and was about as often too wide as too narrow.", "r²SCAN+U can choose the wrong magnetic order, or give one to a crystal that really has none."], "structure": {"cell": {"a": 4.794, "b": 7.06, "c": 7.817, "alpha": 89.41, "beta": 88.05, "gamma": 72.41}, "sites": [["Ca", "1a", 0, 0, 0], ["Fe", "1b", 0, 0, 0.5], ["Fe", "1e", 0.5, 0.5, 0], ["P", "2i", 0.0408, 0.3802, 0.2452], ["P", "2i", 0.3852, 0.2189, 0.7112], ["O", "2i", 0.0912, 0.2039, 0.3612], ["O", "2i", 0.1014, 0.6604, 0.9191], ["O", "2i", 0.1842, 0.0863, 0.7224], ["O", "2i", 0.1885, 0.438, 0.6615], ["O", "2i", 0.3188, 0.4331, 0.2076], ["O", "2i", 0.385, 0.8276, 0.4295], ["O", "2i", 0.5071, 0.2289, 0.8902]], "relaxed_in": "r²SCAN+U (U = 2.5 eV on Fe)", "starting_structure": "a guess, made by putting other elements into another crystal's structure, and relaxing or resizing it with learned potentials"}, "values": {"sites": {"Ca": {"Vzz_1e21_V_per_m2": 4.21, "asymmetry": 0.62, "isotope": "43Ca", "quadrupole_coupling_size_MHz": 4.15, "highest_NQR_line_MHz": 0.854}, "Fe1": {"Vzz_1e21_V_per_m2": 7.44, "asymmetry": 0.34}, "Fe2": {"Vzz_1e21_V_per_m2": -7.12, "asymmetry": 0.67}, "P1": {"Vzz_1e21_V_per_m2": 4.48, "asymmetry": 0.63}, "P2": {"Vzz_1e21_V_per_m2": 5.36, "asymmetry": 0.46}, "O1": {"Vzz_1e21_V_per_m2": 9.94, "asymmetry": 0.21, "Vzz_axis": "towards a neighbouring P", "isotope": "17O", "quadrupole_coupling_size_MHz": 6.15, "highest_NQR_line_MHz": 1.83}, "O2": {"Vzz_1e21_V_per_m2": 8.6, "asymmetry": 0.69, "Vzz_axis": "towards a neighbouring P", "isotope": "17O", "quadrupole_coupling_size_MHz": 5.32, "highest_NQR_line_MHz": 1.48}, "O3": {"Vzz_1e21_V_per_m2": 8.73, "asymmetry": 0.52, "Vzz_axis": "towards a neighbouring P", "isotope": "17O", "quadrupole_coupling_size_MHz": 5.4, "highest_NQR_line_MHz": 1.55}, "O4": {"Vzz_1e21_V_per_m2": 13.8, "asymmetry": 0.39, "Vzz_axis": "at 23° to its shortest bond (to P)", "isotope": "17O", "quadrupole_coupling_size_MHz": 8.53, "highest_NQR_line_MHz": 2.49}, "O5": {"Vzz_1e21_V_per_m2": 9.34, "asymmetry": 0.21, "Vzz_axis": "towards a neighbouring P", "isotope": "17O", "quadrupole_coupling_size_MHz": 5.78, "highest_NQR_line_MHz": 1.72}, "O6": {"Vzz_1e21_V_per_m2": 10.1, "asymmetry": 0.14, "Vzz_axis": "towards a neighbouring P", "isotope": "17O", "quadrupole_coupling_size_MHz": 6.22, "highest_NQR_line_MHz": 1.86}, "O7": {"Vzz_1e21_V_per_m2": 8.52, "asymmetry": 0.71, "Vzz_axis": "towards a neighbouring P", "isotope": "17O", "quadrupole_coupling_size_MHz": 5.27, "highest_NQR_line_MHz": 1.46}}}, "ground_state": {"method": "r²SCAN+U", "program": "dft", "energy_above_hull_meV_per_atom": 0, "magnetic_order": "ferrimagnetic"}, "notes_on_the_results": {"notes": ["By Löwdin's projections, O1's p orbital along the axis of Vzz holds 1.58 electrons, and the two across it 1.79 each on average; O4's p orbital along the axis of Vzz holds 1.48 electrons, and the two across it 1.81 each on average; O6's p orbital along the axis of Vzz holds 1.57 electrons, and the two across it 1.79 each on average. These counts move charge from anions to cations, so they compare only between sites with like neighbours, and to about 0.03 electron. In our tests such counts followed large changes of a gradient, but not always those of about 10%.", "The remaining notes are on the crystal's structure and ground state.", "Its opposed Fe moments are equal, as in an antiferromagnet, and it counts as ferrimagnetic only because no symmetry relates their sites."]}, "run_times": {"this_property": ["r²SCAN+U single point with electric field gradients (21 atoms, 160 k-points, spin-polarised): 27 s on 16 vCPUs (AMD EPYC).", "r²SCAN+U single point (21 atoms, 160 k-points, spin-polarised): 62 s on 16 vCPUs (AMD EPYC).", "Together these used 24 vCPU-minutes."]}}